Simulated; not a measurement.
{"formula": "CaCuSbTe3", "space_group": "P2_1/m", "property": "orbital make-up of the electronic states", "method": {"name": "r²SCAN+rVV10, with Löwdin's projections of the states", "program": "our DFT code", "known_error": "In our tests on 61 crystals, our DFT code and VASP agreed within 0.05 eV on a centre and 1 point on a share nine times in ten, but another choice of orbitals often changes a share by 10 to 60% of itself, and typically moves a centre by 0.1 eV, or by 0.3 for an early metal's d and 0.7 for a metal's p."}, "notes": ["Our DFT code projects the states on free atoms' orbitals, made orthogonal by Löwdin's method, and our own script averages over energy, so counts and shares are approximate.", "A shell's centre is the mean energy of the middle 80% of its filled states, over all its element's atoms, and its marks are the means around their 10% and 90% points. Its count includes its share of the bonds, so a formally empty shell has one too.", "Energies are from the valence-band top, and states are counted down to −12 eV, or −17 for Sb 5s, Sb 5p, Te 5s and Te 5p. A shell may have gaps between its marks, so its centre is a mean and needn't be a level. Weight in a distant band can pull a mark far out, and the centre too.", "The shares of the highest filled and the lowest empty state are means over any states that are degenerate with them. Those within 0.3 eV can differ, since a flatter band nearby can outweigh that state.", "The rest of the states lies in shells that aren't named, such as most elements' outer s, or in no orbital, as between the atoms. Most metals' empty p shells aren't projected on, so their neighbours' counts and shares take in part of that weight.", "The empty d shell of Ca is projected on for the shares, and not for the counts.", "The d shell of Ca is wide enough to take in part of the neighbours' states, so its weight in the filled states can be too high.", "These states are calculated without spin–orbit coupling, which would split Sb 5p and Te 5p.", "The remaining notes are on the crystal's structure and ground state.", "r²SCAN+rVV10 puts Cu's and Ag's filled d levels too high, so such a compound's gap is typically 0.6 to 1.1 eV too narrow, and can close.", "With spin–orbit coupling a gap in r²SCAN+rVV10 is usually too narrow, so it needn't be nearer the real one than the gap without."], "structure": {"cell": {"a": 8.923, "b": 4.24, "c": 9.365, "beta": 101.36}, "sites": [["Ca", "2e", 0.1675, 0.25, 0.2549], ["Cu", "2e", 0.0651, 0.25, 0.5672], ["Sb", "2e", 0.6629, 0.25, 0.1514], ["Te", "2e", 0.1024, 0.25, 0.8707], ["Te", "2e", 0.5799, 0.25, 0.8247], ["Te", "2e", 0.7686, 0.25, 0.4845]], "relaxed_in": "r²SCAN+rVV10", "starting_structure": "a calculated one from the Alexandria database"}, "values": {"filled_shells": {"Cu 3d": {"electrons_per_atom": 9.8, "centre_eV": -2.43, "lower_mark_eV": -3.6, "upper_mark_eV": -1.3}, "Sb 5s": {"electrons_per_atom": 1.9, "centre_eV": -9.09, "lower_mark_eV": -12.8, "upper_mark_eV": -1.6}, "Sb 5p": {"electrons_per_atom": 2.6, "centre_eV": null, "lower_mark_eV": null, "upper_mark_eV": -2.3}, "Te 5s": {"electrons_per_atom": 1.8, "centre_eV": -11.44, "lower_mark_eV": -12.6, "upper_mark_eV": -7.8}, "Te 5p": {"electrons_per_atom": 4.7, "centre_eV": -2.94, "lower_mark_eV": -5.3, "upper_mark_eV": -0.9}}, "shares_within_0.3_eV_of_the_valence_band_top_percent": {"Te 5p": 60, "Cu 3d": 30, "Ca 3d": 6, "Sb 5s": 1, "the rest": 2}, "shares_within_0.3_eV_of_the_conduction_band_bottom_percent": {"Sb 5p": 51, "Te 5p": 21, "Ca 3d": 10, "Te 5s": 6, "Cu 3d": 1, "the rest": 11}, "shares_of_the_highest_filled_state_percent": {"Te 5p": 63, "Cu 3d": 30, "Ca 3d": 6, "the rest": 1}, "shares_of_the_lowest_empty_state_percent": {"Sb 5p": 60, "Te 5s": 14, "Te 5p": 12, "Ca 3d": 3, "the rest": 11}}, "ground_state": {"method": "r²SCAN+rVV10", "program": "our DFT code", "energy_above_hull_meV_per_atom": 82, "magnetic_order": "none"}, "notes_on_the_results": {"notes": ["Part of Sb 5p lies far down, among the s bands, which pull its lower mark down to −10.3 eV, and can pull its centre too, which comes out at −4.65 eV, so neither is given as a value."]}, "run_times": {"this_property": ["Our DFT code, r²SCAN+rVV10 single point with density of states, 2 runs (12 atoms, 112 k-points, 546-point k-mesh for the density of states): 43 to 55 s each on 16 vCPUs (AMD EPYC).", "Of these, the runs added for the analysis of the shells (methods run: r²SCAN+rVV10) used 11 vCPU-minutes.", "Of these, the runs added for the analysis of the band edges (methods run: r²SCAN+rVV10) used 15 vCPU-minutes.", "A calculation may also rest on runs that weren't added for it."]}}